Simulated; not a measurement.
{"series": "Core levels after a step on hydroxylated bixbyite Y₂O₃(111), with 3.1 bridging OH per nm²: MCl₄ binds at O–H and loses Cl as HCl", "what_changes": "the central atom M", "about": "These values are gathered from the members' own records, and the series may have further members that aren't given here. A pair of members is compared in the methods that have both. The methods disagree on it if two put it in opposite orders, each by more than any stated margin, and it's otherwise too close to tell if one is within that margin. Signs are counted likewise. A percentage is null where the mean size is within the margin. Agreement between methods doesn't show that they're right.", "quantities": [{"quantity": "Cl 2p3/2 binding energy from the clean face's vacuum level, in eV", "methods_and_checks": ["Plane-wave PAW DFT in VASP 6.6.1, as the difference of total energies with and without a core hole, corrected on a surface for the hole's periodic images. Each functional takes the same structure, which r²SCAN+rVV10 in our DFT code relaxed, mostly from a learned potential's proposal. Each element's binding energies are tied to one measured line, so the functionals' agreement on their size shows little, and it's their changes between members that test them. The runs have a frozen core, and on our test molecules r²SCAN's 2p shifts of Al, Si, P and S were on average 6 to 7% larger than all-electron PySCF's, by up to 0.6 eV, and some metals' were off by as large a share or more. A small shift whose initial- and final-state parts nearly cancel can be off by a larger one. A member with unlike atoms of an element gives the sort that its note names. Unless the quantity names an element, that atom can be of another element from one member to the next, as the one that binds comes first. Outside metals each face has its own zero, its vacuum level, so a change of binding energy between faces includes that of their potentials, and spectra wouldn't show it as it stands. Members can differ in their site and coverage, and their own records have the known errors."], "members": [{"member": "Hf", "note": "2p3/2 of Cl in Cl3Hf, bonded to Hf, and to Y of the surface; the mean of 1 at 202.16 and 1 at 202.83 in r²SCAN; its own record has a doubt; its sort is unchecked against measurements", "r²SCAN": 202.49, "HSE06": 202.48, "PBEsol": 202.51}, {"member": "Ti", "note": "2p3/2 of Cl in Cl3Ti, bonded to Ti, and to 2 Y of the surface; its own record has a doubt; its sort is unchecked against measurements", "r²SCAN": 202.72, "HSE06": 202.71, "PBEsol": 202.74}], "agreement": {"margin": 0.1, "all methods": {"on_each_member's_sign": {"agree": 2, "disagree": 0}, "on_each_pair's_order": {"agree": 1, "disagree": 0}}, "HSE06 against r²SCAN": {"on_each_member's_sign": {"agree": 2, "disagree": 0}, "on_each_pair's_order": {"agree": 1, "disagree": 0}, "mean_difference": -0.01, "mean_absolute_difference_as_percent_of_the_mean_size": 0.0, "mean_absolute_difference_in_changes_between_members_as_percent_of_their_mean_size": 0.0}, "PBEsol against r²SCAN": {"on_each_member's_sign": {"agree": 2, "disagree": 0}, "on_each_pair's_order": {"agree": 1, "disagree": 0}, "mean_difference": 0.02, "mean_absolute_difference_as_percent_of_the_mean_size": 0.0, "mean_absolute_difference_in_changes_between_members_as_percent_of_their_mean_size": 0.0}}}, {"quantity": "shift from the substrate's own line, of a surface atom that the species has changed, in eV", "methods_and_checks": ["Plane-wave PAW DFT in VASP 6.6.1, as the difference of total energies with and without a core hole, corrected on a surface for the hole's periodic images. Each functional takes the same structure, which r²SCAN+rVV10 in our DFT code relaxed, mostly from a learned potential's proposal. Each element's binding energies are tied to one measured line, so the functionals' agreement on their size shows little, and it's their changes between members that test them. The runs have a frozen core, and on our test molecules r²SCAN's 2p shifts of Al, Si, P and S were on average 6 to 7% larger than all-electron PySCF's, by up to 0.6 eV, and some metals' were off by as large a share or more. A small shift whose initial- and final-state parts nearly cancel can be off by a larger one. A member with unlike atoms of an element gives the sort that its note names. Unless the quantity names an element, that atom can be of another element from one member to the next, as the one that binds comes first. Outside metals each face has its own zero, its vacuum level, so a change of binding energy between faces includes that of their potentials, and spectra wouldn't show it as it stands. Members can differ in their site and coverage, and their own records have the known errors."], "members": [{"member": "Hf", "note": "3d5/2 of surface Y bonded to 6 O, and to Cl of the species; the mean of 1 at 0.24 and 1 at 0.75 in r²SCAN; its own record has a doubt; its sort is unchecked against measurements", "r²SCAN": 0.49, "HSE06": 0.51, "PBEsol": 0.43}, {"member": "Ti", "note": "1s of surface O bonded to Y, and to Ti of the species; its own record has a doubt; its sort is unchecked against measurements", "r²SCAN": 0.89, "HSE06": 0.97, "PBEsol": 0.78}], "agreement": {"margin": 0.1, "all methods": {"on_each_member's_sign": {"agree": 2, "disagree": 0}, "on_each_pair's_order": {"agree": 1, "disagree": 0}}, "HSE06 against r²SCAN": {"on_each_member's_sign": {"agree": 2, "disagree": 0}, "on_each_pair's_order": {"agree": 1, "disagree": 0}, "mean_difference": 0.05, "mean_absolute_difference_as_percent_of_the_mean_size": 7.2, "mean_absolute_difference_in_changes_between_members_as_percent_of_their_mean_size": 15.0}, "PBEsol against r²SCAN": {"on_each_member's_sign": {"agree": 2, "disagree": 0}, "on_each_pair's_order": {"agree": 1, "disagree": 0}, "mean_difference": -0.085, "mean_absolute_difference_as_percent_of_the_mean_size": 12.3, "mean_absolute_difference_in_changes_between_members_as_percent_of_their_mean_size": 12.5}}}]}